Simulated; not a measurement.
{"formula": "CaCd3O4", "space_group": "Cmmm", "property": "spin–orbit splittings at the band edges", "method": {"name": "r²SCAN with spin–orbit coupling", "program": "dft", "known_error": "In our tests on 11 semiconductors with no atom heavier than tellurium, r²SCAN's split-off energies were typically 5% under the measured ones (in Carrier and Wei, arXiv:cond-mat/0403409), while its gaps are usually too narrow, and its spin splittings have had only one test against measurement (Sakano et al., arXiv:1205.3005)."}, "notes": ["The bands, and so the gap, were made self-consistent with spin–orbit coupling, with no atom moved.", "The crystal has an inversion, which with time reversal keeps every level twofold, so no band's spins are split.", "The remaining notes are on the crystal's structure and ground state.", "The gap of an oxide of Zn, Cd, In or tetravalent Sn in r²SCAN is often half the real one."], "structure": {"cell": {"a": 6.651, "b": 9.436, "c": 3.358}, "sites": [["Ca", "2a", 0, 0, 0], ["Cd", "2b", 0.5, 0, 0], ["Cd", "4f", 0.25, 0.25, 0.5], ["O", "4h", 0.2487, 0, 0.5], ["O", "4i", 0, 0.2508, 0]], "relaxed_in": "r²SCAN", "starting_structure": "a calculated one from the Materials Project"}, "values": {"r²SCAN_gap_without_the_coupling_eV": 0.79, "r²SCAN_gap_with_the_coupling_eV": 0.79, "valence_top_at": "Γ", "conduction_bottom_at": "Γ", "valence_spin_splitting_meV": 0, "valence_spin_splitting_coefficient_α_eV_Å": 0, "conduction_spin_splitting_meV": 0, "conduction_spin_splitting_coefficient_α_eV_Å": 0}, "ground_state": {"method": "r²SCAN", "program": "dft", "energy_above_hull_meV_per_atom": 3, "magnetic_order": "none"}, "notes_on_the_results": {"notes": ["Without the coupling, neither edge is a threefold level that lies clear of the other bands, so no split-off energy is given."]}, "run_times": {"this_property": ["r²SCAN+SOC single point with band energies (8 atoms, 128 k-points, with a search for the band edges over many further k-points): 8 s on 16 vCPUs (AMD EPYC)."]}}